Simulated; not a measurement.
{"formula": "Ag2CdSnS4", "space_group": "Pc", "property": "point defect", "of": {"defect": "S vacancy", "site": ["S", "2a", 0.3736, 0.1474, 0.9961]}, "method": {"name": "DD-RSH-CAM supercell at one k-point, with the atoms held where r²SCAN+rVV10 left them after a search in PBEsol, and corrected for its size", "program": "VASP 6.6.1, with our DFT code for the band gap and the permittivities, and pydefect 0.10.1 for the correction", "known_error": "Seven anion vacancies' levels were 0.2 eV from measured ones on average."}, "notes": ["Only the nearest neighbours are listed, so longer bonds may be left out.", "The remaining notes are on the crystal's structure and ground state.", "r²SCAN+rVV10 puts Cu's and Ag's filled d levels too high, so such a compound's gap is typically 0.6 to 1.1 eV too narrow, and can close."], "caution": "Some of these results are doubtful; see the notes after them.", "values": {"host_band_gap_eV": 2.07, "stable_charges": [2, 0], "further_charges_may_be_stable": true, "transition_levels": [{"charges": "+2/0", "above_valence_band_eV": 0.51, "below_conduction_band_eV": 1.56}]}, "structure": {"cell": {"a": 6.73, "b": 7.037, "c": 10.608, "beta": 129.5}, "sites": [["Ag", "2a", 0, 0.1566, 0], ["Ag", "2a", 0.2629, 0.3293, 0.7515], ["Cd", "2a", 0.7474, 0.324, 0.2448], ["Sn", "2a", 0.4981, 0.1742, 0.4981], ["S", "2a", 0.1353, 0.3306, 0.2552], ["S", "2a", 0.3736, 0.1474, 0.9961], ["S", "2a", 0.6271, 0.3324, 0.7421], ["S", "2a", 0.8579, 0.1781, 0.5]], "relaxed_in": "r²SCAN+rVV10", "starting_structure": "a calculated one from the Open Quantum Materials Database"}, "ground_state": {"method": "r²SCAN+rVV10", "program": "our DFT code", "energy_above_hull_meV_per_atom": 6, "magnetic_order": "none"}, "notes_on_the_results": {"notes": ["Charges from +2 to 0 were calculated, in a supercell of 48 atoms whose images lie 9.7 Å apart. There, at one mean-value k-point, away from Γ, VASP relaxed nine defect structures with PBEsol, and then, with r²SCAN+rVV10, the best at each charge that the defect held. A relaxation stops, often at its first step in the second functional, once it is predicted to gain under 4 meV more in the first or 8 meV in the second, and that gain is counted. One that runs out of steps may have up to 50 meV left. The size correction (after Kumagai and Oba) uses a static permittivity of 9.1 to 9.5 by axis. Of three sites it is on the one that is lowest at a charge of +2, by 0.04 and 0.17 eV in PBEsol. Its other charges were started only there, and on another site its levels may differ. Of the four sites that S has, only three were calculated.", "VASP then ran DD-RSH-CAM on three of the defect's structures and on the perfect cell, with the atoms held. Those are the states that were stable in r²SCAN or might become so, and the hybrid hasn't tested any other charge. The valence-band top is the perfect cell's highest level, moved by r²SCAN's step from its k-point to the true top, and the gap of 2.1 eV is DD-RSH-CAM's by our DFT code. These values leave out spin–orbit coupling, which narrows the ground state's gap by 0.02 eV. DD-RSH-CAM's share of exact exchange falls from 100% at short range to 15% at long range, which is the inverse of the crystal's electronic permittivity, and is half way between at 0.4 Å.", "As the Fermi level rises through the gap, the defect's charge goes from +2 to 0. (+2/0) lies 0.51 eV above the valence-band top and 1.56 eV below the conduction-band bottom. It takes more than one electron at once (negative U), and there the charge +1 lies 0.55 eV higher. No negative state was found to be stable in the gap.", "Counting from the valence-band top, the study from r²SCAN+rVV10's energies, in HSE06's gap of 1.6 eV, has (+2/0) at 0.22 eV. That puts (+2/0) 1.36 eV below HSE06's conduction-band bottom.", "At a charge of +2, one Sn atom nearby moves 1.0 Å away from the site, and then has 3 S at 2.37 Å and 1 Ag at 2.87 Å. At a charge of 0, its nearest Sn (at first 2.41 Å away) moves about 0.5 Å inwards, its nearest Cd (at first 2.53 Å away) moves about 0.5 Å inwards, and its 2 nearest Ag (at first 2.54 Å away) move about 0.55 Å outwards.", "No run was made at a negative charge, since the search stops where PBEsol shows no level of the defect's own for more electrons, so such a state isn't ruled out."]}, "run_times": {"this_property": ["Our DFT code, r²SCAN DFPT permittivity and Born charges with their ground state (16 atoms, 72 k-points, 294-point k-mesh for the density and further k-points of its own for the field's response): 6.6 min on 16 vCPUs (AMD EPYC).", "Our DFT code, RPA@r²SCAN dielectric matrix at one q-point with its ground state (16 atoms, 2 k-points, 1,617 empty bands, 150 eV screening cutoff): 60 s on 16 vCPUs (AMD EPYC).", "Our DFT code, DD-RSH-CAM single point (16 atoms, 54 k-points): 3.0 min on 32 vCPUs (AMD EPYC).", "Our DFT code, r²SCAN single point (16 atoms, 36 k-points): 19 s on 4 vCPUs (AMD EPYC).", "Our DFT code, r²SCAN single point (16 atoms, 96 k-points): 12 s on 16 vCPUs (AMD EPYC).", "Our DFT code, r²SCAN single point with band energies (16 atoms, 72 k-points, bands at 127 k-points): 30 s on 16 vCPUs (AMD EPYC).", "Our DFT code, r²SCAN single point with band energies, 2 runs (16 atoms): 30 s (54 k-points, bands at 4 k-points) and 36 s (72 k-points, bands at 5 k-points) on 4 vCPUs (AMD EPYC).", "Our DFT code, HSE06 single point (16 atoms, 54 k-points): 2.7 min on 32 vCPUs (AMD EPYC).", "Our DFT code, r²SCAN DFPT Γ-point phonons, permittivity and Born charges with their ground state (16 atoms, 72 k-points, 294-point k-mesh for the density and further k-points of its own for the field's response): 7.8 min on 16 vCPUs (AMD EPYC).", "pydefect, finite-size charge corrections, 10 runs: 2 to 3 s each on 4 vCPUs (AMD EPYC), summing to 21 s.", "Its runs, timed or not, include those on the perfect crystal, and the semilocal search for the defect's structures."]}}